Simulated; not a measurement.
{"formula": "Ni3PtO", "space_group": "Pm-3m", "property": "electric field gradients and quadrupole couplings", "method": {"name": "r²SCAN", "program": "our DFT code", "known_error": "In our tests on 74 crystals, none a known magnet or with a U, 83 quadrupole couplings lay typically 10% from the measured ones, but small ones can be far off, and in four salts with nearly degenerate d orbitals Fe's Mössbauer splittings were mostly 1.6 to 3 times too large."}, "notes": ["The gradients are for atoms at rest. Vzz is the tensor's principal value of largest size. A coupling is the size of eQVzz/h, for the isotope's tabulated quadrupole moment Q (Stone, IAEA, INDC(NDS)-0833, 2021).", "Spin–orbit coupling is left out, which can move the gradients at and beside Pt. In our tests it moved some heavy elements' by next to nothing, and Bi's in Bi₂Se₃ by over half.", "The gradient at Ni is less sure than the known error says. In our repeats of gradients over 0.3 × 10²¹ V/m² that passed our other checks, our DFT code's and VASP's sizes differed by over a quarter at 17 of 48 sites of Ni and 12 of 44 of Ir, against 4% of all others.", "The remaining notes are on the crystal's structure and ground state.", "r²SCAN can give a metal moments that are too large, or that the real one lacks, and can choose the wrong order."], "caution": "Some of these results are doubtful; see the notes after them.", "values": {"sites": {"Ni": {"Vzz_1e21_V_per_m2": 8.18, "asymmetry": 0.0, "Vzz_axis": "along ⟨100⟩ (towards a neighbouring O)", "isotope": "61Ni", "quadrupole_coupling_size_MHz": 32.0, "highest_NQR_line_MHz": 16.0}, "Pt": {"Vzz_1e21_V_per_m2": null}, "O": {"Vzz_1e21_V_per_m2": 0.1, "asymmetry": 0.0, "isotope": "17O", "quadrupole_coupling_size_MHz": 0.064, "highest_NQR_line_MHz": 0.019}}}, "structure": {"cell": {"a": 3.833}, "sites": [["Ni", "3c", 0, 0.5, 0.5], ["Pt", "1a", 0, 0, 0], ["O", "1b", 0.5, 0.5, 0.5]], "relaxed_in": "r²SCAN", "starting_structure": "a calculated one from the Alexandria database"}, "ground_state": {"method": "r²SCAN", "program": "our DFT code", "energy_above_hull_meV_per_atom": 264, "magnetic_order": "ferrimagnetic"}, "notes_on_the_results": {"notes": ["In 10²¹ V/m², Vzz comes out as −0.88 (asymmetry 0.00) at Pt. That isn't given as a value, since it's what is left of large parts that cancel, on which our codes have disagreed.", "Among the atoms of Ni, Vzz lies along 3 different directions.", "By Löwdin's projections, Ni's d orbitals hold 8.71 electrons, and dxy + dx²−y² − (dxz + dyz)/2 − dz² is +0.46, with z along the axis of Vzz. These counts move charge from anions to cations, so they compare only between sites with like neighbours, and to about 0.03 electron. A positive imbalance makes Vzz more positive, but uneven p orbitals, which aren't counted, often outweigh it.", "At O, a coarser mesh of k-points may change the gradient by up to a quarter, or by 0.04 × 10²¹ V/m² where it is small.", "The gradients are those of the magnetic state, whose order, uneven filling of the orbitals or slight distortion can give a site a gradient or an asymmetry that the structure's symmetry forbids. Where it makes a site's atoms differ, the largest is given. Vzz runs from +7.01 to +8.18 at Ni. An NQR line leaves out the hyperfine field of that order, which would split it.", "The remaining notes are on the crystal's structure and ground state.", "In its magnetic order, a distortion strains the crystal by up to 0.6%, which is averaged out in the structure that is given."]}, "run_times": {"this_property": ["Our DFT code, r²SCAN single point with electric field gradients (5 atoms, 6,750 k-points, spin-polarised): 5.2 min on 16 vCPUs (AMD EPYC).", "Our DFT code, r²SCAN single point with electric field gradients (5 atoms, 3,168 k-points, spin-polarised): 2.9 min on 4 vCPUs (AMD EPYC).", "Our DFT code, r²SCAN single point with electric field gradients, with its SCF unconverged (5 atoms, 3,168 k-points, spin-polarised): 6.9 min on 4 vCPUs (AMD EPYC).", "Our DFT code, r²SCAN single point (5 atoms, 1,458 k-points, spin-polarised): 81 s on 4 vCPUs (AMD EPYC).", "Together these used 2.1 vCPU-hours."]}}